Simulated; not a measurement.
{"step": "As• + H₂O → As–OH + H", "site": "a dangling bond on As, backed by two Ga and one In", "place": "1.0 Å into the In₀.₅Ga₀.₅As from interface 1, the upper (110) face of In₀.₅Ga₀.₅As under Al₂O₃", "stack": "Al₂O₃ on In₀.₅Ga₀.₅As(110)", "series": ["a molecule that passivates one dangling bond and frees an H atom (at H112, a dangling bond on As, backed by two Ga and one In) in a stack of Al₂O₃ on In₀.₅Ga₀.₅As(110), by the molecule", "the step X• + H₂O → X–OH + H (X is the site's own atom), at the dangling bonds in a stack of Al₂O₃ on In₀.₅Ga₀.₅As(110)"], "model": "The clean cell has 262 atoms and is 11.8 × 12.5 Å in the plane. It repeats 18 Å of In₀.₅Ga₀.₅As and 12 Å of amorphous Al₂O₃, with no vacuum. The cell is a periodic stack of 18 Å of In₀.₅Ga₀.₅As(110), at its own r²SCAN lattice in the plane, and 12 Å of amorphous Al₂O₃, of about 3.2 g/cm³. The alloy is ordered, with In and Ga in alternate (110) planes, and Ga in the outer ones. The channel's two faces have 8 Ga–O, 4 As–Al, 2 Ga–H and 2 As–H bonds. The film has just enough oxygen to close every shell. The learned potentials NEP89 and PET-MAD melted the film and cooled it over about 110 ps, with restraints that kept the faces' chosen bonds, the layers and a small dipole, and kept it from crystallising. It was chosen from several such quenches for a clean gap and a weak field in the channel, in r²SCAN. r²SCAN made and undid 12 defects in it, to let it settle, and relaxed its atoms and its period. A real interface has many local structures, and this is only one model. Its faces' As was allowed to bond to the film's metal but not to O, which sets a large dipole. Six As and two Ga atoms there are threefold. In HSE06 the film's bands, and probably its defects' levels with them, lie 1.5 eV lower against the channel than on a cation-terminated (001) face, and the barrier for electrons is 1.2 eV in place of 2.8. Measured barriers are nearer the latter.", "method": "Plane-wave PAW DFT in our DFT code, with waves that fade out about a cutoff of 510 eV and end at 561, the one k-point (¼, ¼, ¼) and 0.01 eV of Gaussian smearing. A model of springs sketched routes for this step, with its possible partners and the sides from which they meet. A learned potential followed those, and proposed 4 routes. The meta-GGA r²SCAN took a single point at each one's top, and relaxed the ends of each, with all atoms free in a fixed lattice. It ran a climbing-image nudged elastic band of five inner images on 2 of them, and the one with about the lowest top is given, with a preference for the named bonds and for low ends. The screened hybrid HSE06 then relaxed that route's ends and band again. The values in the double range-separated hybrid HISS and the long-range corrected hybrid LC-ωPBE are single points on HSE06's structures. The values in r²SCAN+rVV10 and the GGA RPBE are single points on r²SCAN's structures. The periodic images of each stage's fitted dipole are removed by this study's own model of layered dielectrics. Every functional's start, top and end were solved with a search for lower electronic states. This is one step at one site of one model, and another mechanism can be lower. The energies have no vibrations, tunnelling or temperature.", "known_errors": "Against 10 measured activation energies of H₂'s reaction with dangling bonds and of the H's loss, with zero-point terms, HSE06 was 0.35 eV off on average (16% of their size). That missed our marks, but beat predicting no change between like cases. The others' mean misses were: HISS 0.36 eV (17%), r²SCAN 0.39 eV (18%). At the Si and Ge of a channel, its barriers counted from H₂ in the gas were on average 0.33 eV too low (21%), and its energies to free an H atom 0.48 eV too high (18%). Some of the measured barriers count from H₂ dissolved in the oxide, which could move that first error by 0.1 eV (6%) either way. Those are all in Si, SiGe, SiC or SiO₂, and no other material's, passivant's or step's energy was checked. In 162 cases drawn at random, a wider search from another seed found a top over 0.1 eV lower in r²SCAN for 11, by up to 1.05 eV (65% of its barrier). In 124 cases, VASP's r²SCAN barrier on the same structures differed by 0.01 eV on average (0.9%). A site alone was relaxed once from the clean stack's structure, with no search for lower forms. ", "notes": ["In HSE06 and r²SCAN the H that is given off ends bonded to Al163, and not as a free atom.", "In HSE06 and r²SCAN the program warned that an end may lie above its minimum, which would make the barrier from it too low.", "In HSE06 the path from the end has to climb at least 0.96 eV out of a well past the top, which is more than its barrier. So no rate is given that way.", "In HSE06 the path passes a well of at least 0.96 eV, so it is more than one step, and only one of its tops was climbed.", "In HSE06 the path dips at least 0.90 eV under its start on that side of the top, so the barrier from that dip is higher.", "In r²SCAN the path from the end has to climb at least 1.04 eV out of a well past the top, which is more than its barrier. So no rate is given that way.", "In r²SCAN the path passes a well of at least 1.04 eV, so it is more than one step, and only one of its tops was climbed.", "In r²SCAN the path dips at least 0.83 eV under its start on that side of the top, so the barrier from that dip is higher."], "conventions": "The reaction energy is the end's less the start's. Each is this route's own local minimum, with the reactants or the products side by side, and their lowest form can lie well under it. Atoms keep their numbers in the clean stack, but for added ones and the site's own H, which follow those, and z runs across the layers. Each near atom is given in one periodic image, so a bond may cross the cell's edge. An IAO charge is an atom's charge in our DFT code's intrinsic atomic orbitals.", "bonds_in_HSE06": {"broken": ["As108–Al163", "O263–H265"], "formed": ["As103–Ga104", "As103–O263", "Ga107–O115", "Al163–H265"]}, "barrier_eV": {"HSE06": 1.57, "HISS": 1.78, "LC-ωPBE": 1.84, "r²SCAN": 1.34, "r²SCAN+rVV10": 1.34, "RPBE": 1.06}, "reverse_barrier_eV": {"HSE06": 0.38, "HISS": 0.52, "LC-ωPBE": 0.66, "r²SCAN": 0.22, "r²SCAN+rVV10": 0.21, "RPBE": 0.12}, "reaction_energy_eV": {"HSE06": 1.19, "HISS": 1.26, "LC-ωPBE": 1.18, "r²SCAN": 1.12, "r²SCAN+rVV10": 1.13, "RPBE": 0.94}, "eV over the neutral dangling bond alone and H₂O in the gas": {"start": {"r²SCAN": -0.13, "r²SCAN+rVV10": -0.35, "RPBE": 1.04}, "top": {"r²SCAN": 1.22, "r²SCAN+rVV10": 0.99, "RPBE": 2.1}, "end": {"r²SCAN": 1.0, "r²SCAN+rVV10": 0.78, "RPBE": 1.98}}, "agreement_of_the_functionals": {"spread_of_the_barrier": "0.78 eV, or 50% of HSE06's barrier", "all_give_the_reaction_energy_one_sign": true}, "paths": {"HSE06": {"distance_along_it_angstrom": [0.0, 2.34, 4.79, 7.24, 9.71, 11.6, 12.42], "uncorrected_energy_eV": [0.0, 0.06, -0.9, 0.4, -0.28, 1.57, 1.19], "lengths_angstrom": {"As103–Ga104": [3.24, 2.46, 2.71, 3.79, 2.76, 2.67, 2.74], "As103–O263": [3.09, 2.98, 3.38, 3.25, 3.27, 2.18, 1.97], "Ga107–O115": [3.15, 2.14, 2.03, 2.01, 2.0, 2.07, 2.08], "As108–Al163": [2.57, 2.55, 2.58, 2.59, 3.12, 3.01, 3.01], "Al163–H265": [6.0, 5.38, 4.7, 3.39, 2.0, 1.71, 1.62], "O263–H265": [0.97, 1.05, 2.62, 3.69, 4.63, 4.43, 3.86]}}, "r²SCAN": {"distance_along_it_angstrom": [0.0, 1.91, 3.84, 6.25, 8.92, 11.06, 11.92], "uncorrected_energy_eV": [0.0, 0.21, -0.83, -0.61, -0.4, 1.37, 1.13], "lengths_angstrom": {"As103–Ga104": [3.28, 2.89, 2.72, 3.7, 2.8, 2.65, 2.74], "As103–O263": [3.1, 2.97, 3.49, 3.23, 3.24, 2.49, 1.99], "Ga107–O115": [3.14, 2.18, 2.08, 2.09, 2.01, 2.1, 2.09], "As108–Al163": [2.56, 2.54, 2.56, 2.61, 3.15, 3.0, 2.99], "Al163–H265": [6.04, 5.34, 4.72, 3.53, 1.98, 1.62, 1.62], "O263–H265": [0.98, 1.14, 2.77, 3.53, 4.72, 4.26, 3.87]}}}, "hydrogen's_vibrations_in_r²SCAN": {"moving_atoms_with_all_others_held": ["H265"], "harmonic_modes_per_cm": {"start": [564, 1146, 3404], "top": [586, 827, 1667], "end": [609, 833, 1679]}, "note": "The top's unstable mode needs atoms that are held here, so it isn't among these, and the top's zero-point term keeps a mode too many.", "zero_point_energy_to_add_eV": {"barrier": {"H": -0.126, "D": -0.089}, "reverse_barrier": {"H": -0.003, "D": -0.002}, "reaction_energy": {"H": -0.124, "D": -0.087}}}, "electrons_in_HSE06": {"gap of In₀.₅Ga₀.₅As, eV": 0.52, "start": {"iao_charges": {"O263": -0.65, "H264": 0.4, "H265": 0.4, "As103": -0.17}, "hirshfeld_spins": {"As103": 0.68}, "localised orbitals over the valence edge of In₀.₅Ga₀.₅As": [{"eV": 0.87, "spin": "down", "filling": 0.0, "largest_shares": {"As103": 0.53}}]}, "top": {"iao_charges": {"O263": -0.74, "H264": 0.37, "H265": -0.13, "As103": 0.17}, "hirshfeld_spins": {"As108": 0.28, "As103": 0.19, "Al163": 0.09, "H265": 0.07}, "localised orbitals over the valence edge of In₀.₅Ga₀.₅As": [{"eV": 0.44, "spin": "up", "filling": 1.0, "largest_shares": {"As108": 0.23, "As103": 0.15, "H265": 0.13, "Al163": 0.04}}, {"eV": 0.74, "spin": "up", "filling": 0.0, "largest_shares": {"As103": 0.29, "As108": 0.13, "O263": 0.07, "H265": 0.07}}]}, "end": {"iao_charges": {"O263": -0.69, "H264": 0.38, "H265": -0.2, "As103": 0.27}, "hirshfeld_spins": {"As108": 0.56, "H265": 0.09}, "localised orbitals over the valence edge of In₀.₅Ga₀.₅As": [{"eV": 0.82, "spin": "down", "filling": 0.0, "largest_shares": {"As108": 0.44, "H265": 0.12}}]}}, "ends_in_HSE06": {"start": [{"atom": "O263", "bonds_angstrom": {"H265": 0.973, "H264": 1.009, "Al250": 1.921}, "bond_angles_degrees": [107.2, 112.2, 118.2]}, {"atom": "H264", "bonds_angstrom": {"O263": 1.009}}, {"atom": "H265", "bonds_angstrom": {"O263": 0.973}}, {"atom": "As103", "bonds_angstrom": {"Ga107": 2.382, "In91": 2.599}, "bond_angles_degrees": [96.2]}], "end": [{"atom": "O263", "bonds_angstrom": {"H264": 0.967, "Al250": 1.903, "As103": 1.967}, "bond_angles_degrees": [97.8, 119.4, 139.3]}, {"atom": "H264", "bonds_angstrom": {"O263": 0.967}}, {"atom": "H265", "bonds_angstrom": {"Al163": 1.62}}, {"atom": "As103", "bonds_angstrom": {"O263": 1.967, "Ga107": 2.472, "In91": 2.717, "Ga104": 2.743}, "bond_angles_degrees": [84.0, 98.7, 104.5, 113.0, 122.7, 129.7]}]}, "near_atoms_in_HSE06_angstrom": {"start": {"H265": [1.21, -5.08, 0.75], "Al163": [0.34, 0.82, 1.35], "As108": [0.76, 0.71, -1.18], "O203": [-1.55, 1.39, 1.3], "O155": [2.07, 0.02, 1.48], "Al204": [-2.84, 0.2, 1.32], "Ga107": [1.98, -1.3, -1.81], "O211": [0.59, -2.12, 2.35], "O161": [0.01, 0.34, 3.11], "O252": [-2.17, -1.12, 2.28], "Al243": [2.25, -1.55, 2.09], "O115": [3.11, -2.42, 0.9], "O185": [-1.59, -3.58, 0.89], "Al250": [-0.28, -3.69, 2.13], "As103": [1.18, -3.52, -1.53], "O263": [1.36, -4.4, 1.43], "H264": [2.04, -3.76, 1.06], "In91": [-0.75, -3.35, -3.27], "As105": [1.12, 4.97, -0.81], "Al234": [4.65, -3.21, 0.96], "O246": [-0.86, -5.39, 2.24], "Al125": [-0.41, 5.46, 2.55], "O199": [1.33, 5.33, 2.87], "O113": [4.19, -4.84, 0.26], "Al160": [3.55, -3.43, 4.0], "O176": [4.39, -4.11, 2.58], "O254": [2.09, -4.5, 4.37], "Ga104": [3.16, -6.01, -0.89], "Al147": [4.53, -5.83, 1.76], "Al173": [2.32, -6.23, 3.96]}, "top, those over 0.1 Å from the start": {"H265": [0.0, 0.0, 0.0], "Al163": [0.29, 0.81, 1.47], "As108": [1.14, 0.48, -1.39], "O203": [-1.58, 1.46, 1.39], "Ga107": [2.42, -1.69, -1.25], "O161": [0.0, 0.37, 3.21], "O115": [3.27, -2.04, 0.61], "Al250": [-0.26, -3.64, 2.01], "As103": [1.27, -3.85, -1.28], "O263": [1.06, -4.22, 0.86], "H264": [2.0, -4.14, 1.06], "In91": [-0.7, -3.51, -3.1], "As105": [1.13, 4.84, -0.86], "Al234": [4.67, -3.13, 0.86], "O246": [-0.9, -5.3, 2.32], "O113": [4.08, -4.74, 0.2], "O176": [4.2, -3.99, 2.47], "Ga104": [2.96, -5.88, -0.98], "Al147": [4.45, -5.76, 1.69]}, "end, those over 0.1 Å from the start": {"H265": [-0.24, -0.39, 0.4], "Al163": [0.26, 0.76, 1.44], "As108": [1.17, 0.54, -1.43], "O203": [-1.62, 1.49, 1.39], "O155": [2.05, 0.08, 1.58], "Ga107": [2.41, -1.62, -1.25], "O211": [0.66, -2.17, 2.42], "O115": [3.25, -2.05, 0.61], "O185": [-1.7, -3.51, 0.82], "Al250": [-0.31, -3.61, 1.95], "As103": [1.28, -3.81, -1.31], "O263": [0.98, -4.05, 0.62], "H264": [1.9, -4.17, 0.88], "In91": [-0.76, -3.48, -3.08], "As105": [1.15, 4.85, -0.86], "Al234": [4.65, -3.12, 0.86], "O246": [-0.86, -5.3, 2.2], "Al125": [-0.42, 5.55, 2.51], "O113": [4.0, -4.73, 0.23], "O176": [4.23, -3.99, 2.48], "Ga104": [3.01, -5.92, -1.01], "Al147": [4.46, -5.76, 1.69]}}, "other_routes_in_r²SCAN": ["Its top lies 1.30 eV under the given one's, and in it As103–O263 doesn't change as named."], "run_times": ["r²SCAN relaxation in our DFT code (262 atoms): 150 s on 16 vCPUs (AMD EPYC).", "r²SCAN single point with a search for lower states in our DFT code, 3 runs (261 to 264 atoms): 126 to 674 s each on 32 vCPUs (AMD EPYC, Intel Xeon).", "sketches of the reaction's routes from a model of springs: 5 s on 2 vCPUs (AMD EPYC).", "searches for saddles and their ends with a learned potential, and not DFT (264 atoms): 231 s on one shared H100.", "r²SCAN single point in our DFT code, 4 runs (264 atoms): 87 to 198 s each on 32 vCPUs (AMD EPYC, AMD EPYC 9755).", "r²SCAN relaxation of a reaction's end in our DFT code, 10 runs (261 to 264 atoms): 231 to 834 s each on 32 vCPUs (AMD EPYC, AMD EPYC 9755, Intel Xeon).", "r²SCAN relaxation of a reaction's end in our DFT code (264 atoms): 34 s on one H100.", "r²SCAN elastic band in our DFT code, 2 runs (264 atoms): 4,595 to 5,555 s each on 32 vCPUs (AMD EPYC, Intel Xeon).", "r²SCAN single point with a search for lower states in our DFT code, 2 runs (264 atoms): 19 s each on one H100.", "HSE06 relaxation in our DFT code (262 atoms): 30 s on one H200.", "HSE06 single point with a search for lower states in our DFT code (262 atoms): 59 s on one H200.", "HSE06 relaxation of a reaction's end in our DFT code, 2 runs (264 atoms): 38 to 41 s each on one H100.", "HSE06 elastic band in our DFT code (264 atoms): 1,393 s on one H100.", "HSE06 single point with a search for lower states in our DFT code, 4 runs (261 to 264 atoms): 55 to 108 s each on one H100.", "HSE06 relaxation of a reaction's end in our DFT code (261 atoms): 3,355 s on 32 vCPUs (AMD EPYC 9755).", "HISS single point with a search for lower states in our DFT code, 5 runs (261 to 264 atoms): 73 to 125 s each on one H100.", "RPBE single point with a search for lower states in our DFT code, 2 runs (264 atoms): 17 s each on one H100.", "RPBE single point with a search for lower states in our DFT code, 3 runs (261 to 264 atoms): 162 to 350 s each on 32 vCPUs (AMD EPYC, Intel Xeon).", "r²SCAN+rVV10 single point with a search for lower states in our DFT code, 2 runs (264 atoms): 19 to 20 s each on one H100.", "r²SCAN+rVV10 single point with a search for lower states in our DFT code, 3 runs (261 to 264 atoms): 356 to 371 s each on 32 vCPUs (AMD EPYC 9755, Intel Xeon).", "LC-ωPBE single point with a search for lower states in our DFT code, 5 runs (261 to 264 atoms): 123 to 245 s each on one H100.", "r²SCAN displacements of hydrogen in our DFT code, 3 runs (264 atoms): 271 to 683 s each on 32 vCPUs (AMD EPYC, Intel Xeon)."]}